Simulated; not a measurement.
{"formula": "Mg(OH)2", "space_group": "P-3m1", "property": "the optical frequencies, with the atoms that move in each", "method": {"name": "lattice dynamics at Γ, starting from the crystal as relaxed in PBE0", "program": "our DFT code", "run_in": "PBE0", "as_run": ["Our DFT code calculated the vibrations at Γ by perturbation theory in PBE0, for the relaxed crystal."], "in_general": "The harmonic frequencies at the zone centre of the primitive cell are calculated in the ground state's own method and magnetic order, for a metal or an insulator. They leave out the longitudinal shift, anharmonicity and the rest of the zone, so they can't show that a crystal is stable. Against 15 or more crystals' measurements, r²SCAN's and HSE06's highest frequency was typically 2 or 3% off, more if soft. Our DFT code gives the force constants, or VASP the forces on displaced atoms, from which our own scripts take them. The scripts impose the crystal's symmetry and the acoustic sum rule, and find the modes."}, "notes": ["Our DFT code calculated the vibrations at Γ by perturbation theory in PBE0, for the relaxed crystal."], "values": {"lowest_optical_vibration_at_Γ_in_cm⁻¹": 279, "highest_vibration_at_Γ_without_the_longitudinal_shift_in_cm⁻¹": 3903}, "structure": {"cell": {"a": 3.15, "c": 4.777}, "sites": [["Mg", "1a", 0, 0, 0], ["O", "2d", "1/3", "2/3", 0.2167], ["H", "2d", "1/3", "2/3", 0.4169]], "relaxed_in": "PBE0", "starting_structure": "a measured one from the Crystallography Open Database"}, "notes_on_the_results": {"notes": ["Optical vibrations at Γ in cm⁻¹, each with the element that has the largest share of its kinetic energy: 279 (×2, 99% O), 365 (×2, 58% Mg), 434 (×2, 91% H), 452 (94% O), 490 (58% Mg), 797 (×2, 99% H), 3867 (94% H), 3903 (94% H). In a polar crystal these are the transverse frequencies.", "Each element's frequency in cm⁻¹, if one of its atoms moved in every primitive cell, all in step, with the other atoms held, as a root mean square over sites and directions: Mg 314, O 624 and H 2239. That leaves out the forces between an atom and its own copies, the nearest 3.1 Å away, so an atom that moved alone could be far faster. The root mean square of all the frequencies at Γ, with the three acoustic ones as zero, is 1477 cm⁻¹."]}, "run_times": {"this_calculation": ["Our DFT code, PBE0 DFPT Γ-point phonons with their ground state (5 atoms, 245 k-points): 2.8 min on 16 vCPUs (Intel Xeon)."]}}